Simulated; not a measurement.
{"formula": "Sc2HfZr5", "space_group": "I4mm", "property": "relaxed structure and formation energy", "method": {"name": "r²SCAN", "program": "dft", "known_error": "On alloys and other crystals with few anions or none in our tests, it missed measured formation enthalpies by 0.05 eV per atom and volumes by 1.5% on average. Its competing phases and elements may have used any of our builds. Put on one zero, their energies agreed within 0.13 meV per atom in nine of ten, but about one magnetic run in fifty ended in another state."}, "notes": ["A learned potential took the relaxation's first steps, and DFT finished it. No distortion of lower symmetry was looked for, except any that an order of spins or orbitals brings, so the crystal may be unstable against one.", "The values with spin–orbit coupling rest on a further run, with no atom moved and the spins started along c. All the others leave it out.", "The hull is built from a list of measured and predicted phases of these elements, in the same method. Most of those were relaxed by a learned potential and then loosely by DFT, which in a few left the potential's cell as it was.", "In our tests the cohesive energies of 22 transition metals missed by 0.4 eV per atom on average, and a compound carries its elements' errors in proportion.", "The states at the Fermi level are averaged over about 0.1 eV.", "A label such as Zr1 counts that element's sites, in the structure's order.", "The formation energy is relative to hcp Sc (ferromagnetic in r²SCAN, unlike the real metal; the moments lower that metal by about 40 meV per Sc atom), hcp Hf and ω-Zr (lower in r²SCAN than its usual form).", "Our list of phases has no other structure of this formula, so none was compared."], "caution": "Some of these results are doubtful; see the notes after them.", "values": {"formation_energy_eV_per_atom": 0.081, "energy_above_hull_meV_per_atom": 101, "cohesive_energy_eV_per_atom": 5.28, "band_gap_eV": 0.0, "states_at_fermi_level_per_eV_per_atom": 1.06, "unenhanced_sommerfeld_coefficient_mJ_per_K2_per_mol_of_atoms": 2.5, "density_g_per_cm3": 6.4, "volume_Å3_per_atom": 23.5, "magnetic_order": "antiferromagnetic", "kind_of_order_is_decided_in_this_method": false, "net_moment_μB_per_formula_unit": 0.0, "formation_energy_with_spin_orbit_eV_per_atom": 0.08, "band_gap_with_spin_orbit_eV": 0.0, "states_at_fermi_level_with_spin_orbit_per_eV_per_atom": 1.07, "dimensions_of_bonding": 3, "is_polar": true, "nearest_neighbours_Å": {"Zr–Zr": 2.97, "Hf–Zr": 3.16, "Sc–Zr": 3.16}, "neighbours": {"Sc": "10 Zr (8 at 3.16 and 2 at 3.45 Å) and 2 Hf at 3.44 Å [distorted cuboctahedron]", "Hf": "9 Zr (4 at 3.16, 4 at 3.20 and 1 at 3.25 Å) and 4 Sc at 3.44 Å", "Zr1": "8 Zr (4 at 3.17 and 4 at 3.20 Å), 1 Hf at 3.25 Å and 4 Sc at 3.45 Å", "Zr2": "4 Zr (2 at 2.97, 1 at 3.17 and 1 at 3.20 Å), 4 Sc at 3.16 Å and 2 Hf at 3.16 and 3.20 Å"}, "lowest_mixture_of_other_formulas": [{"formula": "ScZr8", "space_group": "P6/mmm", "share_of_atoms": 0.422, "formation_energy_eV_per_atom": -0.02, "structure_is_by_analogy": true}, {"formula": "HfZr2", "space_group": "P6/mmm", "share_of_atoms": 0.375, "formation_energy_eV_per_atom": -0.03, "structure_is_from": "OQMD"}, {"formula": "Sc", "share_of_atoms": 0.203}], "energy_above_that_mixture_meV_per_atom": 101}, "structure": {"cell": {"a": 6.846, "c": 8.023}, "sites": [["Sc", "4b", 0, 0.5, 0], ["Hf", "2a", 0, 0, 0.0444], ["Zr", "2a", 0, 0, 0.4494], ["Zr", "8c", 0.2169, 0.2169, 0.7498]], "relaxed_in": "r²SCAN", "before_relaxation": {"source": "a calculated one from the Alexandria database", "space_group": "I4mm", "cell": {"a": 6.804, "c": 8.043}, "sites": [["Sc", "4b", 0, 0.5, 0], ["Hf", "2a", 0, 0, 0.0404], ["Zr", "2a", 0, 0, 0.4546], ["Zr", "8c", 0.2198, 0.2198, 0.7498]]}}, "notes_on_the_results": {"notes": ["The magnetic order is undecided, since the lowest states are too close to rank with confidence. DFT often gives a metal weak moments that the real one lacks, so this one's may not be real."]}, "run_times": {"relaxation_and_ground_state": ["The learned potential PET-MAD, first guess at the structure, which DFT may not use (8 atoms): 11 s on 4 vCPUs (AMD EPYC).", "r²SCAN single point, 9 runs: from 14 s to 2.7 min (both of those: 8 atoms, 192 k-points, spin-polarised, light settings) on 4 vCPUs, summing to 9.4 min.", "r²SCAN single point, 4 runs (16 atoms, spin-polarised): from 32 s (96 k-points, light settings) to 1.9 min (256 k-points) on 16 vCPUs (Intel Xeon), summing to 4.4 min.", "r²SCAN relaxation, 2 runs (spin-polarised): 33 s (8 atoms, 192 k-points, 5 steps) and 1.7 min (16 atoms, 108 k-points, 6 steps) on 16 vCPUs (Intel Xeon).", "r²SCAN single point with band energies (16 atoms, 256 k-points, bands at 108 k-points, spin-polarised): 3.0 min on 16 vCPUs (Intel Xeon).", "r²SCAN single point with density of states (16 atoms, 63 k-points, 504-point k-mesh for the density of states, spin-polarised): 1.8 min on 16 vCPUs (Intel Xeon).", "r²SCAN+SOC single point with density of states (16 atoms, 63 k-points, 504-point k-mesh for the density of states): 97 s on 16 vCPUs (AMD EPYC).", "Together these used 4.1 vCPU-hours."]}}